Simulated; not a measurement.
{"formula": "K2Cu2US4", "space_group": "C2/m", "property": "refractive index and optical absorption", "method": {"name": "r²SCAN by independent particles, moved to HSE06's gap, without excitons, local fields, phonons or spin–orbit coupling", "program": "dft", "known_error": "We have no test on magnets, and in our tests on 54 other crystals with direct gaps over 1.2 eV, it missed the refractive index measured below the gap by 3% on average."}, "notes": ["Spin–orbit coupling, which is left out, splits a partly filled f shell, and may change the gap and this spectrum markedly.", "The onsets share the error of HSE06's gap. We have no test on such magnets, and in our tests on four magnetic dioxides of actinides HSE06 missed the measured gap by 0.3 eV on average.", "The remaining notes are on the crystal's structure and ground state.", "A partly filled 5f shell has several states in r²SCAN, and a calculation can end in one that is up to 0.1 eV per atom above the lowest, with another gap and another ranking of the magnetic orders.", "The ground state's moments on uranium are the spins alone, without the orbital moments that spin–orbit coupling brings. The real moments on uranium, and their order, may be quite different, or they may vanish.", "r²SCAN puts the filled 5f levels of uranium too high and the empty ones too low, so the real gap may be much wider than r²SCAN's.", "r²SCAN can choose the wrong magnetic order, or give one to a crystal that really has none."], "caution": "Some of these results are doubtful; see the notes after them.", "structure": {"cell": {"a": 14.323, "b": 3.96, "c": 7.561, "beta": 110.1}, "sites": [["K", "4i", 0.1355, 0, 0.5631], ["Cu", "4i", 0.3184, 0, 0.0144], ["U", "2a", 0, 0, 0], ["S", "4i", 0.1999, 0, 0.172], ["S", "4i", 0.478, 0, 0.2336]], "relaxed_in": "r²SCAN", "starting_structure": "a calculated one, made by putting other elements into a structure from the Materials Project or the Crystallography Open Database and relaxing it with the learned potential PET-OMat"}, "values": {"refractive_index_at_long_wavelengths": 2.34, "electronic_permittivity": 5.45, "refractive_index_at_589_nm": 2.55, "refractive_index_at_589_nm_by_polarisation": {"perpendicular to the ab plane": 2.23, "along a": 2.64, "along b": 2.75}, "birefringence_at_long_wavelengths": 0.297, "birefringence_at_589_nm": 0.521, "abbe_number": null, "onset_of_direct_absorption_at_1_per_μm_eV": 2.54, "onset_above_band_gap_eV": 0.41, "onset_of_direct_absorption_at_10_per_μm_eV": 2.6, "direct_absorption_at_589_nm_per_μm": 0, "efficiency_of_an_ideal_solar_cell_0.5_μm_thick_by_direct_absorption_percent": 11.2}, "ground_state": {"method": "r²SCAN", "program": "dft", "energy_above_hull_meV_per_atom": 0, "magnetic_order": "antiferromagnetic", "kind_of_order_is_decided_in_this_method": false}, "notes_on_the_results": {"notes": ["Every transition is moved up by 1.51 eV, which makes the least direct gap 2.13 eV, as in HSE06. That is also its band gap.", "The transition across r²SCAN's least direct gap is forbidden or nearly so: its Kane energy 2|p|²/m is under 0.01 eV. The first transition at that point whose mean Kane energy is 1 eV or more lies 2.56 eV higher.", "Direct absorption that is under 1 per μm, but can still matter in a thick piece, begins at the least direct gap of 2.13 eV.", "Some polarisation reaches 1 per μm at 2.48 eV, and each has done so by 2.86 eV. But they don't all reach it at once until 3.08 eV.", "Up to 9 eV, the mean ε₂, smoothed by 0.1 eV, has peaks of 2.7 at 2.7 eV, 3.2 at 3.8 eV and 4.6 at 5.2 eV.", "The mean index rises by 0.5388 from 656 to 486 nm, for an Abbe number of 2.9, which doesn't count, since the crystal absorbs at or near those wavelengths.", "Sunlight (AM1.5G) offers 11.8 mA/cm² above the band gap of 2.13 eV, of which a film 500 nm thick on a mirror, with no reflection at its front, absorbs 6.7. With only the radiative loss of a perfect absorber with that gap, a film's efficiency would be 11.2%. That is as uncertain as the absorption near the edge.", "The shift exceeds the gap that it corrects, so the strength of the absorption near the edge is uncertain. Where that absorption is strong, the index is uncertain too, even at long wavelengths. In a magnet one shift for all transitions is crude, and those within an ion's own shell, which colour many such crystals, are missing. With uranium, spin–orbit coupling could lower the edge by anything from almost nothing to about 1.2 eV, and no value from this spectrum is corrected for that. If p, d or f levels of uranium form a band edge, spin–orbit coupling mixes them, which can brighten a weak or forbidden transition, though not one that parity forbids, and can shrink the spread between polarisations. r²SCAN misplaces the f levels of uranium, so the transitions from or to them are unreliable.", "The remaining notes are on the crystal's structure and ground state.", "The magnetic order is undecided, since the lowest states are too close to rank with confidence.", "The gap depends on the order: in r²SCAN and on the same k-points, another state, with a net moment of 2.0 μB per formula unit, has a gap that is 0.14 eV narrower."]}, "run_times": {"this_property": ["HSE06 single point with band energies (18 atoms, 24 k-points, bands at 1 k-point, spin-polarised): 9.6 min on 16 vCPUs (AMD EPYC).", "HSE06 single point with band energies (18 atoms, 24 k-points, bands at 1 k-point, spin-polarised): 31 min on 32 vCPUs (AMD EPYC).", "PBEsol+U single point, 2 runs (18 atoms, 12 k-points, spin-polarised): 16 to 44 s each on 4 vCPUs (AMD EPYC).", "PBEsol+U single point (18 atoms, 12 k-points, spin-polarised): 74 s on 16 vCPUs (AMD EPYC).", "PBEsol+U search for the lowest filling of the orbitals (18 atoms, 12 k-points, spin-polarised, light settings): 5.9 min on 4 vCPUs (AMD EPYC).", "r²SCAN single point with independent-particle optics, 2 runs (18 atoms, 120 k-points, spin-polarised): 77 s (1 k-point for the optics, 51 empty bands) and 42 min (100 empty bands, k·p interpolation between the k-points) on 16 vCPUs (Intel Xeon).", "Together these used 32 vCPU-hours."]}}